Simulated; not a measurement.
{"what": "The least recoil energy that knocks HfCl(NH₃) off a surface, as in sputtering and in the ion step of plasma atomic layer etching", "surface": "aminated monoclinic HfO₂(001), with 3.8 bridging NH₂ and 3.8 bridging OH per nm², then modified (added HCl: 8 in the cell, or 7.6 per nm²)", "kick": "It's given to the group HfCl(NH₃), led by its Hf, along the outward normal. All its atoms get the same velocity, whereas a real collision usually hits one. Of a recoil of the Hf alone, only 77% would be the motion of the group as a whole, so its threshold could be quite different.", "series": "Other records change the material, its ending, the modifier, its coverage, the kicked atoms or the angle.", "method": "Born–Oppenheimer molecular dynamics in plane-wave PAW DFT, with r²SCAN in VASP, a cutoff of 400 eV and no dipole correction. It has Γ alone, Gaussian smearing of 0.08 eV, whose free energy it follows, and the PAW files Cl, H, Hf_pv, N and O.", "search": "The kicked atoms are given one common velocity, and the rest start still, at 0 K. Velocity Verlet moves them on VASP's forces, with no thermostat and a time step that keeps each move under about 0.1 Å. As bonds stretch, the electrons are solved again from spin-polarised starts, and a lower state is taken. A trial near the threshold then goes back to about where that state became the lower. The energy that it still gains is added to the outward motion of the kicked atoms and their ligands. A trial ends once the leading atom has turned back, or has come clear, with whatever it carries, by 2.5 Å more than the covalent radii's sum and at least 4 Å, or by 0.8 Å less once it's over the whole slab and pulled by under 0.2 eV/Å. One that does neither in 1.6 ps or 700 steps, or that nears the slab's next image, counts as not leaving. One that is clear counts as leaving if it has energy to spare. That is its kinetic energy along the normal, less the binding that remains and the numerical drift of the total energy, of which a hot molecule, or one with atoms that weren't kicked, is charged only its rise's share. The binding comes from the slab and the fragment calculated apart, each neutral and as it stands. Kicks are tried until one that takes it off and one that doesn't lie within 6%. That assumes that a stronger kick never does less, which can fail where the atom runs into others or can take them with it.", "limits": "This is one site and one direction, and counts only the first flight. What leaves is taken to be neutral, and the electrons stay in their lowest state that was found. Their total spin is free to change, which a real flight may be too quick for, and would then cost more. There are no vibrations, which would spread the threshold, and no spin–orbit coupling, which would lower it for a heavy open-shell atom. It isn't the ion energy at which sputtering begins, since an ion passes on only part of its energy, and that has to be turned outwards.", "check_against_measurements": "Three thresholds in r²SCAN were checked against electron-beam damage. A threshold's largest part is the energy to free an atom, which was checked by 24 elements' cohesive energies, without zero-point or spin–orbit terms. In r²SCAN those are a mean of 0.36 eV (6%) off, and the differences between elements 0.51 eV (25%), of which 94% have the right sign. The three thresholds meet the marks that were set beforehand, and those differences miss theirs, of 20%. Neither check has a surface of this sort, so it's unchecked.", "slab": "Hf₃₂Cl₈H₃₂N₈O₆₄, over 106 Å². The slab was cut from the bulk crystal, with 4 trilayers, of which the lowest is held. NH₃ was split on it, at places that were sought with the learned potential PET-MAD and ranked in r²SCAN+rVV10. Its back has the same ending, which is held too. The modified layer is the lowest, in r²SCAN+rVV10 in our DFT code, of those that learned potentials proposed after 20,019 trial structures. A plasma leaves a layer that is less ordered, and often thicker. A search found a rearranged form of the unmodified surface that r²SCAN+rVV10 puts 0.52 eV a cell lower, which wasn't used. Its lattice is r²SCAN+rVV10's, from our DFT code. Its free atoms were relaxed in r²SCAN in VASP, to a largest force of 0.04 eV/Å.", "threshold_in_r²SCAN": {"no_threshold": "The search was stopped unfinished, for want of computing time. A kick of 15.28 eV took the Hf off, as HfClO(NH₃)(OH). The threshold may be much lower."}, "the_kicked_atoms": {"about": "In r²SCAN, before the kick. Bonds are judged by distance, up to 1.25 times the covalent radii's sum, but none is counted between a compound's cations, and only one for an H on a non-metal. Bader's charges scatter by about 0.1 e between like atoms.", "kicked_mass_Da": 231.0, "depth_of_the_Hf_under_the_highest_atom_Å": 5.84, "bonds_to_the_rest_Å": {"Hf–O": [1.97, 2.03, 2.07, 2.08, 2.27]}, "bonds_within_the_group_Å": {"Hf–N": [2.33], "Hf–Cl": [3.07], "N–H": [1.02, 1.02, 1.02]}, "in_the_way": "Going straight, a kicked Hf would pass 1.98 Å from H 143. They're 2.68 Å apart at rest, and their covalent radii sum to 2.06. That atom is carried off too.", "Bader_charges_e": {"the_kicked_Hf": 2.61, "the_whole_group": 1.91, "mean_of_the_atoms_that_hold_it": {"O": -1.31}}, "the_slab's_gap_on_these_k_points_eV": 4.28}, "frozen_removal_energy": {"about": "The energy to take the kicked atoms far away with every atom frozen, theirs and the slab's, as single points on the r²SCAN structure. The slab and the free atoms are each neutral, and each the lowest that a few starting spins led to. The other methods start from r²SCAN's electronic states, and only rVV10 has long-range dispersion. Nothing relaxes, so it's more than a desorption energy.", "eV": {"r²SCAN": 21.7, "r²SCAN+rVV10": 22.4, "PBEsol": 21.53, "RPBE": 18.56, "HSE06": 21.66}, "the_methods": "agree that it costs energy", "spread_eV": 3.84, "spread_%_of_r²SCAN's": 17.7, "moments_in_r²SCAN_μB": {"free HfCl(NH₃)": 1, "the slab that is left": 2.99}}, "trials_in_r²SCAN": [{"kick_eV": 15.28, "outcome": "HfClO(NH₃)(OH) leaves", "after_fs": 835, "steps_calculated": 595, "highest_rise_of_the_group's_centre_Å": 10.22, "binding_that_remains_eV": 0.27, "spare_eV": 0.1, "drift_of_the_total_energy_%_of_the_kick": 12.0}, {"kick_eV": 16.12, "outcome": "HfClO(NH₃)(OH) leaves", "after_fs": 570, "steps_calculated": 444, "highest_rise_of_the_group's_centre_Å": 8.89, "binding_that_remains_eV": 0.36, "spare_eV": 0.57, "drift_of_the_total_energy_%_of_the_kick": 9.4}, {"kick_eV": 17.01, "outcome": "HfClO(NH₃)(OH) leaves", "after_fs": 591, "steps_calculated": 477, "highest_rise_of_the_group's_centre_Å": 9.82, "binding_that_remains_eV": 0.34, "spare_eV": 0.97, "drift_of_the_total_energy_%_of_the_kick": 9.4}, {"kick_eV": 20.3, "outcome": "HfClO(NH₃)(OH) leaves", "after_fs": 440, "steps_calculated": 389, "highest_rise_of_the_group's_centre_Å": 9.99, "kinetic_energy_along_the_normal_eV": 5.26, "binding_that_remains_eV": -0.06, "spare_eV": 4.86, "drift_of_the_total_energy_%_of_the_kick": 8.0}, {"kick_eV": 30.68, "outcome": "HfClO(NH₃)₂(OH)(ClH) leaves, and is so stretched that it may come apart", "after_fs": 316, "steps_calculated": 279, "highest_rise_of_the_group's_centre_Å": 10.73, "kinetic_energy_along_the_normal_eV": 12.19, "binding_that_remains_eV": 0.25, "spare_eV": 11.49, "drift_of_the_total_energy_%_of_the_kick": 3.5}], "the_slowest_flight_that_left": {"about": "In r²SCAN, after the kick of 15.28 eV. The rise, the kinetic energy and the pull are along the normal, for the centre of mass of the kicked atoms with any ligands that hung on them, less any that have broken away. Their moment is that within the PAW spheres, which hold only part of it.", "columns": ["fs", "rise_Å", "kinetic_energy_eV", "the_cell's_potential_energy_eV", "pull_back_eV_per_Å", "moment_μB"], "rows": [[14.8, 0.51, 13.2, 1.76, 6.12, 0.0], [31.3, 1.03, 10.09, 3.96, 5.85, 0.0], [49.3, 1.51, 7.43, 5.82, 4.98, 0.0], [71.8, 2.03, 5.21, 6.74, 4.02, 0.0], [97.3, 2.5, 3.17, 8.99, 4.55, 0.0], [133.3, 3.01, 2.41, 8.84, -0.71, 0.0], [170.8, 3.5, 1.63, 8.95, 0.41, 0.0], [207.94, 4.01, 2.49, 9.14, 2.71, 0.0], [243.94, 4.5, 2.26, 8.66, 2.69, 0.0], [284.44, 5.0, 1.91, 9.03, -0.32, 0.0], [324.94, 5.51, 1.83, 9.23, -0.82, 0.0], [365.44, 6.0, 1.47, 9.51, 0.43, 0.0], [405.94, 6.52, 1.71, 10.36, 4.23, 0.0], [450.94, 7.01, 1.03, 10.3, 3.09, 0.0], [503.39, 7.51, 1.34, 11.0, -1.53, 0.0], [548.39, 8.02, 1.66, 10.62, 0.06, 0.0], [596.43, 8.5, 0.98, 10.22, 3.57, 0.0], [665.33, 9.01, 0.76, 10.9, -0.76, 0.0], [726.56, 9.51, 0.5, 10.99, -0.45, 0.0], [801.81, 10.01, 0.43, 10.68, -0.37, 0.0]], "hardest_pull_eV_per_Å": 6.19, "at_a_rise_of_Å": 0.61, "as_HfClO(NH₃)(OH)_comes_clear": {"angle_from_the_normal_deg": 19, "kinetic_energy_of_its_sideways_motion_eV": 0.08, "kinetic_energy_of_its_rotation_and_vibration_eV": 1.76, "kinetic_energy_of_the_slab_eV": 3.93, "largest_move_of_an_atom_of_the_slab_Å": 8.32}}, "tests_of_the_method": {"The frozen removal energy in r²SCAN on a shifted 2×2 mesh": {"eV": 21.75, "difference_eV": 0.05, "difference_%": 0.2}}, "structure": {"about": "In Å, with atoms counted from 0.", "cell": [[10.179, 0.0, 0.0], [0.0, 10.368, 0.0], [0.0, 0.0, 30.1]], "symbols": ["H", "H", "H", "H", "H", "H", "H", "H", "N", "N", "N", "N", "O", "O", "O", "O", "H", "H", "H", "H", "O", "O", "O", "O", "Hf", "Hf", "Hf", "Hf", "Hf", "Hf", "Hf", "Hf", "O", "O", "O", "O", "O", "O", "O", "O", "O", "O", "O", "O", "Hf", "Hf", "Hf", "Hf", "O", "O", "O", "O", "O", "O", "O", "O", "Hf", "Hf", "Hf", "Hf", "O", "O", "O", "O", "O", "O", "O", "O", "Hf", "Hf", "Hf", "Hf", "O", "O", "O", "O", "N", "N", "Cl", "O", "O", "O", "O", "Hf", "Hf", "Hf", "Hf", "O", "O", "O", "O", "O", "O", "O", "O", "Hf", "Hf", "Hf", "Hf", "O", "O", "O", "O", "O", "O", "O", "O", "Hf", "Hf", "Hf", "Hf", "O", "O", "O", "O", "N", "N", "H", "Cl", "Cl", "H", "H", "Cl", "H", "H", "H", "H", "H", "H", "Cl", "H", "H", "H", "H", "H", "H", "Cl", "H", "H", "H", "H", "Cl", "Cl", "H"], "positions": [[9.374, 1.047, 2.0], [4.287, 6.232, 2.0], [9.374, 6.232, 2.001], [4.284, 1.05, 2.001], [3.101, 7.232, 2.486], [8.188, 2.046, 2.488], [8.187, 7.23, 2.488], [3.098, 2.048, 2.49], [3.769, 6.544, 2.813], [8.857, 1.359, 2.814], [8.856, 6.543, 2.814], [3.767, 1.36, 2.815], [9.518, 9.146, 3.258], [4.428, 9.146, 3.258], [4.429, 3.962, 3.258], [9.518, 3.962, 3.258], [0.519, 5.203, 3.366], [5.608, 0.019, 3.366], [0.518, 0.019, 3.366], [5.607, 5.203, 3.37], [1.146, 5.924, 3.638], [1.145, 0.739, 3.639], [6.234, 0.739, 3.64], [6.234, 5.924, 3.642], [2.993, 4.974, 4.156], [8.082, 4.974, 4.157], [8.082, 10.158, 4.157], [2.992, 10.158, 4.157], [10.161, 2.412, 4.382], [5.071, 7.597, 4.382], [5.071, 2.412, 4.382], [10.16, 7.596, 4.382], [1.775, 3.385, 4.637], [1.775, 8.568, 4.637], [6.864, 8.569, 4.637], [6.864, 3.384, 4.637], [3.574, 6.424, 5.47], [8.664, 1.239, 5.47], [8.663, 6.423, 5.471], [3.574, 1.24, 5.471], [4.029, 9.079, 5.773], [4.03, 3.896, 5.774], [5.865, 1.71, 6.314], [0.78, 6.877, 6.313], [7.543, 2.784, 6.646], [2.444, 7.976, 6.643], [4.708, 5.407, 7.09], [9.797, 0.227, 7.099], [6.432, 4.328, 7.331], [6.445, 9.528, 7.306], [3.128, 6.529, 8.03], [8.22, 1.35, 8.044], [8.715, 9.044, 8.347], [3.616, 3.86, 8.347], [0.347, 0.883, 8.973], [0.366, 6.064, 8.959], [2.059, 4.951, 9.295], [2.066, 10.172, 9.282], [4.27, 2.366, 9.666], [9.383, 7.552, 9.681], [6.046, 3.393, 9.917], [5.974, 8.62, 9.85], [2.699, 6.443, 10.607], [2.7, 1.326, 10.546], [8.281, 9.085, 10.975], [3.201, 3.927, 10.977], [4.992, 6.869, 11.498], [5.028, 1.668, 11.57], [6.687, 2.819, 11.867], [6.623, 7.978, 11.703], [8.991, 0.164, 12.272], [3.985, 5.352, 12.299], [5.612, 4.298, 12.442], [5.72, 9.427, 12.571], [2.266, 6.337, 13.054], [7.56, 1.403, 13.133], [8.21, 9.323, 14.111], [0.359, 4.018, 16.329], [2.77, 3.187, 18.113], [-1.054, 9.08, 5.773], [-1.058, 3.895, 5.78], [0.783, 1.694, 6.312], [-4.312, 6.891, 6.32], [2.452, 2.786, 6.646], [-2.632, 7.969, 6.644], [-0.379, 5.406, 7.101], [4.71, 0.224, 7.084], [1.324, 4.304, 7.359], [1.32, 9.5, 7.355], [-1.952, 6.532, 8.045], [3.145, 1.345, 8.021], [3.595, 9.05, 8.34], [-1.47, 3.861, 8.369], [-4.736, 0.863, 8.952], [-4.748, 6.042, 8.96], [-3.032, 4.955, 9.262], [-3.018, 10.166, 9.238], [-0.819, 2.38, 9.717], [4.202, 7.537, 9.645], [0.901, 3.448, 9.996], [0.927, 8.638, 9.98], [-2.339, 6.408, 10.619], [-2.34, 1.22, 10.627], [3.215, 9.149, 11.02], [-1.876, 3.935, 11.047], [-0.075, 6.892, 11.574], [-0.054, 1.713, 11.613], [1.674, 2.69, 11.863], [1.593, 8.025, 11.915], [4.077, 0.127, 12.401], [-1.262, 5.475, 12.33], [0.496, 4.348, 12.544], [0.466, 9.502, 12.558], [-2.732, 6.738, 13.135], [2.276, 1.069, 13.037], [2.446, 10.946, 16.453], [-4.944, 3.691, 16.296], [0.171, 3.191, 15.72], [5.027, 0.972, 14.748], [4.895, 6.273, 14.646], [1.111, 4.995, 12.962], [8.655, 9.847, 14.869], [2.936, 3.63, 13.986], [1.572, 10.749, 13.131], [8.512, 8.351, 14.221], [-0.392, 4.077, 17.014], [-5.025, 4.565, 15.721], [-4.066, 3.702, 16.809], [-5.76, 3.606, 16.954], [2.96, 8.854, 14.06], [-3.309, 6.441, 13.875], [0.336, 4.887, 15.751], [2.197, 6.465, 14.013], [2.52, 11.732, 17.145], [-4.962, 2.869, 15.66], [1.577, 11.066, 15.886], [-2.225, 4.024, 14.205], [2.435, -0.333, 16.905], [3.27, 11.0, 15.815], [7.197, 9.39, 14.241], [1.264, 3.874, 16.84], [-0.182, 6.579, 14.657], [9.98, 1.273, 14.962], [7.652, 1.626, 14.07]], "held_atoms": [0, 1, 2, 3, 4, 5, 6, 7, 8, 9, 10, 11, 12, 13, 14, 15, 16, 17, 18, 19, 20, 21, 22, 23, 24, 25, 26, 27, 28, 29, 30, 31, 32, 33, 34, 35, 36, 37, 38, 39], "kicked_atoms": [70, 76, 121, 124, 139, 142], "direction_of_the_kick": [0, 0, 1], "moves_of_over_0.2_Å_by_the_end_of_the_trial_at_15.28_eV": {"O 49": [-0.13, -0.13, 0.18], "O 53": [0.05, 0.17, 0.14], "Hf 57": [-0.08, -0.03, 0.2], "Hf 59": [-0.12, 0.11, 0.26], "O 60": [-0.09, 0.22, 0.22], "O 61": [-0.33, 0.34, 0.37], "O 64": [-0.24, -0.06, -0.12], "O 65": [0.33, -0.11, 0.29], "O 66": [0.12, -0.21, -0.03], "O 67": [0.15, -0.21, -0.01], "Hf 68": [0.17, -0.18, -0.06], "Hf 69": [-0.09, 0.13, 0.17], "Hf 70": [-0.88, -0.8, 10.51], "Hf 71": [0.42, -0.2, 0.14], "O 72": [0.48, -0.1, 0.34], "O 73": [-0.33, -0.23, 0.31], "O 74": [0.63, 0.18, 0.13], "O 75": [-0.01, -3.58, 10.58], "N 76": [2.05, 0.37, 9.49], "N 77": [-4.06, -5.49, 1.25], "Cl 78": [3.12, -1.81, 0.94], "O 91": [-0.02, 0.1, 0.18], "O 93": [0.16, 0.24, -0.09], "O 94": [0.1, 0.27, -0.12], "Hf 97": [0.19, -0.05, 0.1], "O 99": [0.2, 0.1, -0.02], "O 100": [-0.18, 0.13, 0.32], "O 102": [0.01, 0.19, -0.17], "O 103": [-0.18, -0.03, 0.21], "O 104": [0.19, -0.03, 0.12], "O 105": [-0.02, -0.07, 0.2], "O 106": [0.2, 0.02, -0.09], "Hf 108": [0.04, -0.26, 0.06], "O 111": [0.22, 0.21, 0.03], "O 112": [-1.93, -0.45, 8.7], "O 113": [0.12, 0.33, 0.2], "O 114": [0.16, 0.3, 0.14], "N 115": [0.48, 1.63, 1.16], "N 116": [0.8, -0.43, -0.14], "H 117": [-3.13, -4.09, 1.43], "Cl 118": [-1.2, -0.94, 0.63], "Cl 119": [0.43, -0.13, 0.73], "H 120": [0.09, -0.07, 0.36], "H 121": [2.36, -0.02, 8.06], "Cl 122": [0.18, 0.19, 0.39], "H 123": [0.74, 0.89, 1.0], "H 124": [1.67, 0.34, 9.55], "H 125": [-2.87, -6.07, 1.33], "H 126": [0.81, -0.26, 0.38], "H 127": [0.7, -0.75, -1.28], "H 128": [1.72, -0.77, 0.14], "Cl 129": [-1.74, 0.1, -0.03], "H 130": [0.15, 0.29, 0.21], "H 131": [-4.38, -6.99, 1.08], "H 132": [0.5, 0.05, 0.12], "H 133": [0.7, 0.24, 1.22], "H 135": [1.64, 2.48, 1.88], "Cl 136": [-0.54, -2.47, -0.28], "H 137": [-0.51, 2.5, 0.5], "H 138": [0.16, 1.15, 0.97], "H 139": [3.28, 0.73, 10.26], "H 140": [-5.63, -4.67, 1.15], "Cl 141": [-1.13, -1.87, 0.14], "Cl 142": [-3.32, -0.28, 9.08], "H 143": [0.03, -4.56, 10.21]}}, "run_times": ["r²SCAN relaxation in VASP (144 atoms): 2,036 s on 32 vCPUs (AMD EPYC).", "single point in VASP (r²SCAN), 9 runs (129 to 144 atoms): 131 to 1,132 s each on 32 vCPUs (AMD EPYC, Intel Xeon).", "single points of a free atom or molecule in VASP, in several spin states (r²SCAN), 6 runs (6 to 15 atoms): 158 to 350 s each on 16 vCPUs (AMD EPYC).", "a leg of a r²SCAN trajectory in VASP, 30 runs (144 atoms): 610 to 4,809 s each on 32 vCPUs (AMD EPYC, Intel Xeon).", "single points in VASP (r²SCAN, r²SCAN+rVV10, PBEsol, RPBE), 2 runs (138 to 144 atoms): 213 to 680 s each on 32 vCPUs (AMD EPYC, Intel Xeon).", "single points of a free atom or molecule in VASP, in several spin states (r²SCAN, r²SCAN+rVV10, PBEsol, RPBE) (6 atoms): 1,363 s on 16 vCPUs (AMD EPYC).", "r²SCAN single point in VASP, with Bader's charges by critic2 (144 atoms): 156 s on 32 vCPUs (Intel Xeon).", "single points in VASP (r²SCAN, HSE06), 2 runs (138 to 144 atoms): 902 to 2,644 s each on 32 vCPUs (AMD EPYC, Intel Xeon).", "single points of a free atom or molecule in VASP, in several spin states (r²SCAN, HSE06) (6 atoms): 923 s on 16 vCPUs (AMD EPYC)."]}